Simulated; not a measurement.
{"formula": "Hg2SnCl2", "space_group": "R-3m", "property": "effective masses", "method": {"name": "r²SCAN+rVV10 without spin–orbit coupling or phonons, as the bare bands' conductivity masses, averaged over each edge's carriers at 300 K", "program": "The DFT code and BoltzTraP2 26.3.1", "known_error": "In our tests against HSE06 with spin–orbit coupling, r²SCAN's mean masses were 8% off for the electrons of 12 semiconductors and 13% off for the holes of nine, which were mostly too light."}, "notes": ["A carrier's mass is the harmonic mean over directions.", "The distance to the next band is the least at one k-point, among the states within 0.1 eV of the edge.", "Spin–orbit coupling on its heavy atoms can change the masses markedly.", "Coordinates of k are in the reciprocal axes of the conventional cell.", "The remaining notes are on the crystal's structure and ground state.", "The gap in r²SCAN+rVV10 is typically 20 to 30% too narrow, by our tests."], "values": {"electron_mass_mₑ": 0.36, "electron_masses_by_direction_mₑ": {"in the ab plane": 0.42, "along c": 0.29}, "electron_density_of_states_mass_mₑ": 0.35, "effective_density_of_conduction_states_at_300_K_per_cm3": 5.3e+18, "conduction_bottom_at": "zone-boundary point k = (0, 0, 1.5)", "distance_to_the_next_conduction_band_eV": 1.83, "hole_mass_mₑ": 0.83, "hole_masses_by_direction_mₑ": {"in the ab plane": 1.5, "along c": 0.44}, "hole_density_of_states_mass_mₑ": 1.4, "effective_density_of_valence_states_at_300_K_per_cm3": 4.2e+19, "valence_top_at": "zone-boundary point k = (0, 0, 1.5)", "distance_to_the_next_valence_band_eV": 1.4}, "structure": {"cell": {"a": 4.159, "c": 31.742}, "sites": [["Hg", "6c", 0, 0, 0.1344], ["Sn", "3a", 0, 0, 0], ["Cl", "6c", 0, 0, 0.3817]], "relaxed_in": "r²SCAN+rVV10", "starting_structure": "a calculated one from the Alexandria database"}, "ground_state": {"method": "r²SCAN+rVV10", "program": "dft", "energy_above_hull_meV_per_atom": 165, "magnetic_order": "none"}, "run_times": {"this_property": ["r²SCAN+rVV10 single point with band energies, 2 runs (5 atoms, 100 k-points): 8 s (bands at 90 k-points) and 11 s (bands at 49 k-points) on 4 vCPUs (Intel Xeon).", "r²SCAN+rVV10 single point with band energies, 4 runs (5 atoms, 100 k-points): from 4 s (bands at 320 k-points) to 12 s (bands at 276 k-points) on 16 vCPUs, summing to 32 s.", "BoltzTraP2, band interpolation and Boltzmann transport (5 atoms, 2 bands, 635 irreducible k-points): 34 s on 4 vCPUs (AMD EPYC).", "Together these used 12 vCPU-minutes."]}}